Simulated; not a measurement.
{"formula": "Sc4GaSnO", "space_group": "Cmcm", "property": "plasma frequency and Fermi velocity", "method": {"name": "r²SCAN", "program": "The DFT code and BoltzTraP2 26.3.1", "known_error": "In our tests on 28 metals, its plasma frequencies missed the measured ones by 13% in the median and were mostly too high, most of all in the magnets Fe and FeSn, at 1.7 and 2.6 times the measured."}, "notes": ["BoltzTraP2 interpolated the bands from 980 irreducible k-points. The sums over the Fermi surface are at 300 K, without spin–orbit coupling. The plasma frequency is Drude's, unscreened. All electrons are taken to have one mean free path λ, which isn't calculated. Correlations that make electrons heavier are left out.", "These are the figures of the magnetic order that is given, and can change much with that order."], "caution": "The crystal's structure or ground state is in some doubt; see the notes after the results.", "values": {"plasma_frequency_eV": 1.48, "rms_fermi_velocity_1e5_m_per_s": 1.78, "resistivity_times_mean_free_path_1e-16_ohm_m2": 49.3, "lowest_plasma_frequency_eV": 1.29, "highest_plasma_frequency_eV": 1.58, "resistivity_times_mean_free_path_along_best_axis_1e-16_ohm_m2": 41.3, "resistivity_times_mean_free_path_along_worst_axis_1e-16_ohm_m2": 70.5, "spin_polarisation_of_current_percent": 42}, "structure": {"cell": {"a": 5.994, "b": 15.123, "c": 6.002}, "sites": [["Sc", "4c", 0, 0.0762, 0.25], ["Sc", "4c", 0, 0.4115, 0.25], ["Sc", "8d", 0.25, 0.25, 0], ["Ga", "4c", 0, 0.8859, 0.25], ["Sn", "4c", 0, 0.6062, 0.25], ["O", "4c", 0, 0.2516, 0.25]], "relaxed_in": "r²SCAN", "starting_structure": "a calculated one from the Alexandria database"}, "ground_state": {"method": "r²SCAN", "program": "dft", "energy_above_hull_meV_per_atom": 65, "magnetic_order": "ferromagnetic"}, "notes_on_the_results": {"notes": ["The plasma frequency is 1.58 eV along a, 1.54 along c and 1.29 along b, with a root mean square of 1.48.", "The resistivity times λ is 41.3 × 10⁻¹⁶ Ω m² along a, 44.6 along c and 70.5 along b, with a harmonic mean of 49.3.", "The mean plasma frequency is 1.25 eV for the majority spin and 0.79 eV for the minority spin, which add in squares. In these sums the two spins have 0.46 and 0.05 states per eV and atom, with root-mean-square velocities of 1.58 and 3.03 × 10⁵ m/s. With one relaxation time, the current's spin polarisation is 42%, in favour of the majority spin.", "The remaining notes are on the crystal's structure and ground state.", "DFT often gives a metal weak moments that the real one lacks, so this one's may not be real."]}, "run_times": {"this_property": ["r²SCAN single point with band energies, 7 runs (14 atoms, 320 k-points, spin-polarised): from 31 s (bands at 60 k-points) to 98 s (bands at 320 k-points) on 16 vCPUs, summing to 8.1 min.", "BoltzTraP2, band interpolation and Boltzmann transport, 4 runs (14 atoms, 15 bands): from 3 s (60 irreducible k-points) to 7 s (980 irreducible k-points) on 4 vCPUs (Intel Xeon), summing to 17 s.", "Together these used 2.2 vCPU-hours."]}}